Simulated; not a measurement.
{"formula": "InPO4", "space_group": "I-4", "property": "effective masses", "method": {"name": "r²SCAN without spin–orbit coupling or phonons, as the bare bands' conductivity masses, averaged over each edge's carriers at 300 K", "program": "The DFT code and BoltzTraP2 26.3.1", "known_error": "We have no test on bands as narrow as its holes', whose masses depend strongly on the functional, and whose real carriers often hop as small polarons, while in our tests the electrons' masses of 12 semiconductors were 8% off HSE06's."}, "notes": ["A carrier's mass is the harmonic mean over directions.", "The distance to the next band is the least at one k-point, among the states within 0.1 eV of the edge.", "Coordinates of k are in the reciprocal axes of the conventional cell.", "The remaining notes are on the crystal's structure and ground state.", "The gap in r²SCAN is typically 20 to 30% too narrow, by our tests."], "caution": "Some of these results are doubtful; see the notes after them.", "values": {"electron_mass_mₑ": 0.62, "electron_masses_by_direction_mₑ": {"in the ab plane": 0.64, "along c": 0.59}, "electron_density_of_states_mass_mₑ": 0.61, "effective_density_of_conduction_states_at_300_K_per_cm3": 1.2e+19, "conduction_bottom_at": "Γ", "distance_to_the_next_conduction_band_eV": 4.6, "hole_mass_mₑ": 7.1, "hole_masses_by_direction_mₑ": {"in the ab plane": 6.0, "along c": 11}, "hole_density_of_states_mass_mₑ": 24, "effective_density_of_valence_states_at_300_K_per_cm3": 2.9e+21, "valence_top_at": "zone-boundary point k = (0.5, 0.5, 0)", "distance_to_the_next_valence_band_eV": 0.02}, "structure": {"cell": {"a": 5.217, "c": 7.632}, "sites": [["In", "2a", 0, 0, 0], ["P", "2c", 0, 0.5, 0.25], ["O", "8g", 0.1431, 0.301, 0.138]], "relaxed_in": "r²SCAN", "starting_structure": "a calculated one from the Open Quantum Materials Database"}, "ground_state": {"method": "r²SCAN", "program": "dft", "energy_above_hull_meV_per_atom": 122, "magnetic_order": "none"}, "notes_on_the_results": {"notes": ["HSE06 puts the valence top at zone-boundary point k = (0.5, 0, 0.5), so the holes' masses may differ from these.", "The remaining notes are on the crystal's structure and ground state.", "The crystal lies 122 meV per atom above another structure of this formula, a measured one (COD 2310636) in space group Cmcm."]}, "run_times": {"this_property": ["r²SCAN single point with band energies, 6 runs (6 atoms, 108 k-points): from 5 s (bands at 1 k-point) to 20 s (bands at 320 k-points) on 4 vCPUs (Intel Xeon), summing to 85 s.", "BoltzTraP2, band interpolation and Boltzmann transport (6 atoms, 4 bands, 439 irreducible k-points): 11 s on 4 vCPUs (AMD EPYC).", "Together these used 6.4 vCPU-minutes."]}}